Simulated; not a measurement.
{"formula": "Hf5Al3", "space_group": "P6_3/mcm", "property": "magnetic moments under pressure", "method": {"name": "r²SCAN, from cells of slightly less and more volume with the shape and atoms relaxed, at 0 K", "program": "dft", "known_error": "In our tests of r²SCAN on three strongly magnetic metals, the net moment's fall with pressure was within 12% of the measured one in two of them, but three times too small in YFe₂, and in 29 crystals whose d ln m/d ln V was 1 or more, another meta-GGA found no magnetic order in half, and typically differed by a factor of two in the rest."}, "notes": ["The values leave out spin–orbit coupling."], "caution": "Some of these results are doubtful; see the notes after them.", "values": {"log_moment_slope_with_log_volume": -0.25, "hydrostatic_bulk_modulus_GPa": 117}, "structure": {"cell": {"a": 8.088, "c": 5.683}, "sites": [["Hf", "4d", "1/3", "2/3", 0], ["Hf", "6g", 0.239, 0, 0.25], ["Al", "6g", 0.6037, 0, 0.25]], "relaxed_in": "r²SCAN", "starting_structure": "a calculated one from the Materials Project"}, "ground_state": {"method": "r²SCAN", "program": "dft", "energy_above_hull_meV_per_atom": 49, "magnetic_order": "ferromagnetic", "kind_of_order_is_decided_in_this_method": false}, "notes_on_the_results": {"notes": ["With 2% less and more volume (steps of 0.02 in ln V), and the shape and atoms relaxed, in the same magnetic order, the pressure changes by +2.42 and −2.27 GPa, which is a bulk modulus of 117 GPa. Each 1% of volume changes a by 0.29% and c by 0.41%.", "The integral of the spin density's size, which is 0.07 μB per atom, changes by +0.57% when squeezed and by −0.42% when stretched, so d ln m/d ln V is −0.25. The net moment changes by +0.007 and −0.006 μB per formula unit.", "Its elastic constants didn't settle whether the structure is mechanically stable, and these results are for it with its symmetry kept.", "The remaining notes are on the crystal's structure and ground state.", "Learned potentials relaxed some other structures of this formula and put them higher, and DFT didn't calculate them, so one may still be lower.", "The magnetic order is undecided, since the lowest states are too close to rank with confidence. DFT often gives a metal weak moments that the real one lacks, so this one's may not be real."]}, "run_times": {"this_property": ["r²SCAN relaxation in a fixed cell, 5 runs (16 atoms, 324 k-points, spin-polarised): from 28 s (1 step) to 55 s (3 steps) on 16 vCPUs (AMD EPYC), summing to 3.6 min."]}}